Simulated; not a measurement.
{"what": "The passage of one Xe atom from the gas through monolayer h-BN with a four-atom hole (one N and its three neighbours) whose 6 rim atoms are replaced by O.", "series": ["Gases through monolayer h-BN with a four-atom hole (one N and its three neighbours) whose 6 rim atoms are replaced by O (the gas changes)", "Xe through openings in monolayer h-BN (the opening changes)"], "method": "Plane-wave PAW DFT in VASP 6.6.1, with Gaussian smearing of 0.01 eV, and a correction of the energy for the cell's dipole. Structures, and every value that names no other method, are from r²SCAN+rVV10 on Γ alone, at its own lattice constant. Structures, paths and vibrations are on quicker settings (450 eV, coarser grids and softer datasets), and the values under energies are single points at 500 eV. At each minimum and top the next lower total moment was tried too. So was the next higher, if the free guest and the empty sheet have that much, if moments were opposed, or if the gap for turning a spin was under 1.2 eV. Where a low-lying state had two or more unpaired electrons on separate atoms, one start with those opposed was tried as well. The values of HSE06+D3(BJ), rev-vdW-DF2, RPBE+D3(0) are single points at those structures, from r²SCAN+rVV10's lowest spin state and any of another total within 0.4 eV, and not their own minima or saddles. D3 is added by the library dftd3, with no three-body term. The periodic cell is neutral, with one guest, and the sheet free-standing, with no substrate or field. Spin is collinear, with no spin–orbit coupling. Energies are static, with no zero-point or thermal terms, except where they say so.", "search": "The learned potential PET-MAD-S 1.6 proposed the structures. It relaxed the gas from 36 random places and turns within the sheet, each at a fixed height and within 2.7 Å of the defect's middle, and from ten above it. From 1 of the lowest of those in which the gas and the sheet stayed whole, it pulled the gas out to both sides, which gave 1 whole way through. r²SCAN+rVV10 followed the lowest from end to end, by our own optimiser: each image was relaxed across the path, with a spring to its proposed place, and the saddles of any highest humps were then converged with no spring. A saddle's order was tested only in the gas's own vibrations. Minima were relaxed in r²SCAN+rVV10 with every atom free and the cell fixed. No way was tried on which the gas comes out in pieces or changes atoms with the sheet, and reactions weren't searched for, so a lower route or minimum may exist.", "lab_check": "This kind missed four of its five marks against measurements, in r²SCAN+rVV10, one of them only for want of two rates. The barriers out of bilayer silica's cage for Ar, Kr and Xe are 1% under, 11% over and 22% over those that we infer from release temperatures on Ru (Zhong et al., Adv. Funct. Mater. 29, 1806583), so their rise from Ar to Xe is 57% too steep. Ten wells on graphene are 19% deeper in all than values scaled from graphite's, and neon's twice as deep. Three wells' heights are within 4%. Of twelve measured limits on rates through perfect sheets, ten are met, and for two we have no rate. We found no measured barrier for a known vacancy, boundary or hole, so those are unchecked.", "known_errors": "The search can miss a lower path or minimum. Eight random cases were searched again, harder and from another seed: seven gave the same within 2 meV, and one a top 16% higher. In cells 1.8 times as large, three cases on graphene and h-BN had tops and wells within 7%. The other functionals are at the main one's lattice constant, so part of their spread is strain. In graphene and h-BN, RPBE gains about 0.8 eV for each Å by which the sheet's bonds lengthen in all, which can be most of a low barrier, and rev-vdW-DF2 a third of that. On the chalcogenides that turns the relaxations' noise into up to 0.01 eV, or all of helium's well. ", "definitions": "Energies count from the free, relaxed gas and the empty sheet, unless they say otherwise. The path runs from above the sheet to below it. A height is that of the gas's centre of mass over the sheet's middle plane, as that lies about the opening. A well is a minimum in which the gas is whole, and none of its atoms lies within 1.2 times their covalent radii's sum of one of the sheet's. A minimum that fails that test counts as bonded, but for a noble gas's. The energy that is simply called the well's is that of the lowest before the path's first hump, or where the faces are alike, of any deeper one after its last, whose mirror image would come first. One within the opening is any between the first and last humps, and can lie outside the sheet. The contacts are the shortest, and the tightest for the atoms' covalent radii, and needn't be whole shells. An element's widening is the mean move, away from the gas and within the sheet's plane, of its atom that is nearest to the gas and any up to 0.3 Å further.", "empty_sheet": {"cell": "B33O6N29", "lattice_constant_A": 2.498, "faces_are_alike": true, "widest_straight_channel_radius_to_the_nuclei_A": 2.55, "buckling_A": 0.01, "cell_moment_muB": 0, "gap_between_the_cells_levels_at_Γ_eV": {"r²SCAN+rVV10": 5.37, "HSE06+D3(BJ)": 5.85}, "about": "It was relaxed from the lowest form that an earlier search, in our DFT code, had found from starts near the plain cut. One whose atoms have hopped to other sites could be lower.", "largest_move_as_the_opening_relaxed_A": 0.1}, "free_gas": {"moment_muB": 0}, "energies": {"top_over_the_free_gas_eV": {"r²SCAN+rVV10": 3.2, "HSE06+D3(BJ)": 3.2, "rev-vdW-DF2": 3.06, "RPBE+D3(0)": 3.35}, "well_over_the_free_gas_eV": {"r²SCAN+rVV10": -0.187, "HSE06+D3(BJ)": -0.203, "rev-vdW-DF2": -0.171, "RPBE+D3(0)": -0.147}, "top_over_the_well_eV": {"r²SCAN+rVV10": 3.39, "HSE06+D3(BJ)": 3.41, "rev-vdW-DF2": 3.23, "RPBE+D3(0)": 3.5}}, "agreement": {"top_over_the_free_gas": "The 4 functionals span 0.29 eV (9% of r²SCAN+rVV10's value), and agree on the sign.", "well_over_the_free_gas": "The 4 functionals span 0.056 eV (30% of r²SCAN+rVV10's value), and agree on the sign."}, "with_tighter_settings": {"about": "r²SCAN+rVV10's energies over the free guest and the empty sheet, in eV, repeated at 600 eV with a finer grid and most metals' harder datasets.", "well_before_the_top": {"usual": -0.187, "tighter": -0.187}, "top_of_the_path": {"usual": 3.201, "tighter": 3.203}}, "the_gas's_vibrations_per_cm": {"about": "Harmonic, with the sheet held still, and negative where imaginary. Those under about 100 are within the noise.", "at_the_top": [152, 159], "along_the_path": -65}, "what_zero_point_energy_would_add_to_the_top_eV": 0.019, "rates": {"about": "Passages a second through one opening, from the gas at 1 bar, by harmonic transition-state theory with no tunnelling: the prefactor times exp(−top/kT). The prefactor has the ideal gas's free energy, and its vibrations and zero-point energy, free and at the top, with the sheet held still and soft or imaginary modes taken as at least 50 cm⁻¹. It counts one saddle, however many alike there are, and assumes that the opening is empty, so it's rough, by a factor of ten or more. A method whose rate would exceed that at which the gas arrives at the channel is left out.", "at_25_C": {"the_gas's_entropy_J_per_mol_K": 170, "log10_of_arrivals_per_s": 8.4, "log10_of_the_prefactor_per_s": 5.2, "log10_of_the_rate_per_s": {"r²SCAN+rVV10": -48.8, "HSE06+D3(BJ)": -48.8, "rev-vdW-DF2": -46.5, "RPBE+D3(0)": -51.4}, "spread_in_decades": 4.9}, "at_400_C": {"the_gas's_entropy_J_per_mol_K": 187, "log10_of_arrivals_per_s": 8.3, "log10_of_the_prefactor_per_s": 5.4, "log10_of_the_rate_per_s": {"r²SCAN+rVV10": -18.5, "HSE06+D3(BJ)": -18.5, "rev-vdW-DF2": -17.5, "RPBE+D3(0)": -19.6}, "spread_in_decades": 2.2}}, "well_before_the_top": {"height_A": 2.72, "from_the_axis_A": 0.01, "closest_contacts_A": ["Xe to O 3.74", "Xe to O 3.74", "Xe to O 3.74", "Xe to O 3.74", "Xe to O 3.75", "Xe to O 3.75"], "bader_charge_e": 0.01, "largest_move_of_a_sheet_atom_A": 0.05, "cell_moment_muB": 0, "gap_between_the_cells_levels_at_Γ_eV": {"r²SCAN+rVV10": 5.36, "HSE06+D3(BJ)": 5.83}}, "top_of_the_path": {"height_A": -0.1, "from_the_axis_A": 0.06, "closest_contacts_A": ["Xe to O 2.79", "Xe to O 2.79", "Xe to O 2.84", "Xe to O 2.84", "Xe to O 2.85", "Xe to O 2.85"], "bader_charge_e": 0.06, "widening_A": {"O": 0.16}, "largest_move_of_a_sheet_atom_A": 0.94, "cell_moment_muB": 0, "gap_between_the_cells_levels_at_Γ_eV": {"r²SCAN+rVV10": 4.6, "HSE06+D3(BJ)": 5.14}, "energy_of_deforming_the_sheet_alone_eV": 1.35}, "path": {"about": "In r²SCAN+rVV10 on the quicker settings, with the smearing's entropy. Here energies count from the first image, in which the gas is already near the sheet, at about -0.18 eV from the free gas. The images include the saddles that were climbed. The others are only roughly relaxed, on springs, and can lie a few per cent over those. Of two humps that mirror each other only one was climbed.", "images_height_A": [3.0, 2.46, 2.02, 1.51, 1.02, 0.52, -0.1, -0.49, -0.96, -1.46, -1.98, -2.45, -3.0], "images_eV": [0.0, 0.01, 0.19, 0.73, 1.64, 2.71, 3.32, 3.03, 1.98, 0.85, 0.24, 0.01, 0.0], "saddles": [{"height_A": -0.1, "eV": 3.32}]}, "structures": {"about": "Cartesian positions in Å, from r²SCAN+rVV10, of the guest and then of 24 of the sheet's atoms about its way.", "cell": [[14.99, 0.0, 0.0], [-7.495, 12.982, 0.0], [0.0, 0.0, 14.0]], "empty": ["B -2.44 2.88 0.00", "O -1.20 2.25 0.00", "B 1.27 -3.55 0.00", "N 2.50 -4.32 0.00", "O 1.35 -2.17 0.00", "O 2.55 -0.08 0.00", "B 0.00 2.92 0.00", "O 1.20 2.25 0.00", "N 0.00 4.36 0.00", "B 2.53 -1.46 0.00", "N 3.77 -2.18 0.00", "B 3.71 0.67 0.00", "N 4.99 -0.01 0.00", "B 2.44 2.88 0.00", "N 3.69 2.13 0.00", "N 2.49 4.33 0.00", "N -3.77 -2.18 0.00", "B -3.71 0.67 0.00", "O -2.55 -0.08 0.00", "N -3.69 2.13 0.00", "B -1.27 -3.55 0.00", "N 0.00 -4.26 0.00", "B -2.53 -1.46 0.00", "O -1.35 -2.17 0.00"], "well_before_the_top": ["Xe 0.01 0.00 2.69", "B -2.44 2.88 -0.02", "O -1.20 2.25 -0.04", "B 1.27 -3.55 -0.03", "N 2.50 -4.32 0.00", "O 1.35 -2.17 -0.05", "O 2.55 -0.09 -0.05", "B 0.00 2.92 -0.03", "O 1.20 2.25 -0.04", "N 0.00 4.36 0.01", "B 2.53 -1.46 -0.03", "N 3.77 -2.18 0.00", "B 3.71 0.67 -0.03", "N 4.99 -0.01 0.00", "B 2.44 2.88 -0.02", "N 3.68 2.13 -0.03", "N 2.49 4.33 0.00", "N -3.77 -2.18 0.01", "B -3.71 0.67 -0.02", "O -2.55 -0.09 -0.04", "N -3.68 2.13 -0.02", "B -1.27 -3.55 -0.02", "N 0.00 -4.25 -0.02", "B -2.53 -1.46 -0.02", "O -1.35 -2.17 -0.04"], "top_of_the_path": ["Xe 0.05 -0.03 -0.26", "B -2.44 2.94 -0.61", "O -1.18 2.45 -0.92", "B 1.29 -3.57 0.37", "N 2.51 -4.34 0.22", "O 1.44 -2.26 0.81", "O 2.68 -0.11 0.81", "B 0.03 3.05 -0.59", "O 1.28 2.44 -0.67", "N 0.01 4.40 -0.13", "B 2.60 -1.50 0.68", "N 3.80 -2.19 0.36", "B 3.74 0.67 0.37", "N 5.01 -0.01 0.22", "B 2.46 2.92 -0.14", "N 3.67 2.12 0.11", "N 2.50 4.35 0.10", "N -3.81 -2.20 -0.13", "B -3.76 0.64 -0.61", "O -2.71 -0.21 -0.92", "N -3.68 2.12 -0.57", "B -1.30 -3.59 -0.14", "N 0.00 -4.23 0.11", "B -2.62 -1.55 -0.59", "O -1.47 -2.33 -0.66"]}, "run_times": ["r²SCAN+rVV10 relaxations of the perfect sheet's unit in VASP, at eight lattice constants (2 atoms): 412 s on 8 vCPUs (AMD EPYC).", "r²SCAN+rVV10 relaxation in VASP, with any trials of other spin states, 5 runs (68 to 69 atoms): 237 to 714 s each on 16 vCPUs (AMD EPYC, Intel Xeon).", "a search for resting places and paths, by the learned potential PET-MAD-S 1.6 (69 atoms): 231 s on 8 vCPUs (Intel Xeon).", "r²SCAN+rVV10 relaxation of one image across its path, in VASP, 13 runs (69 atoms): 120 to 504 s each on 16 vCPUs (AMD EPYC, Intel Xeon).", "r²SCAN+rVV10 search for a saddle in VASP, with the guest's vibrations and any trials of other spin states there (69 atoms): 650 s on 16 vCPUs (AMD EPYC).", "single points in VASP, with any trials of other spin states, by r²SCAN+rVV10, rev-vdW-DF2, RPBE+D3(0), 3 runs (68 to 69 atoms): 507 to 576 s each on 16 vCPUs (AMD EPYC).", "single points in VASP, with any trials of other spin states, by r²SCAN+rVV10, HSE06+D3(BJ), 3 runs (68 to 69 atoms): 384 to 481 s each on 32 vCPUs (AMD EPYC, Intel Xeon).", "single points in VASP, with any trials of other spin states, by r²SCAN+rVV10, 4 runs (1 to 69 atoms): 88 to 285 s each on 32 vCPUs (AMD EPYC, Intel Xeon).", "single points in VASP, with any trials of other spin states, by r²SCAN+rVV10 (68 atoms): 154 s on 16 vCPUs (Intel Xeon).", "single points in VASP, with any trials of other spin states, by r²SCAN+rVV10, rev-vdW-DF2, RPBE+D3(0) (1 atoms): 146 s on 8 vCPUs (AMD EPYC).", "single points in VASP, with any trials of other spin states, by r²SCAN+rVV10, HSE06+D3(BJ) (1 atoms): 113 s on 8 vCPUs (AMD EPYC).", "single points in VASP, with any trials of other spin states, by r²SCAN+rVV10 (1 atoms): 55 s on 8 vCPUs (AMD EPYC)."]}